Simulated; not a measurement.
{"formula": "LiPbClF2", "space_group": "Cmcm", "property": "spin–orbit splittings at the band edges", "method": {"name": "r²SCAN with spin–orbit coupling", "program": "dft", "known_error": "In our tests on 11 semiconductors with no atom heavier than tellurium, r²SCAN's split-off energies were typically 5% under the measured ones (in Carrier and Wei, arXiv:cond-mat/0403409), while its gaps are usually too narrow, and its spin splittings have had only one test against measurement (Sakano et al., arXiv:1205.3005)."}, "notes": ["The bands, and so the gap, were made self-consistent with spin–orbit coupling, with no atom moved.", "The crystal has an inversion, which with time reversal keeps every level twofold, so no band's spins are split.", "Coordinates of k are in the reciprocal axes of the conventional cell.", "The remaining notes are on the crystal's structure and ground state.", "Without spin–orbit coupling, the gap in r²SCAN of a halide of Tl or Pb is typically about 10% too narrow.", "With spin–orbit coupling a gap in r²SCAN is usually too narrow, so it needn't be nearer the real one than the gap without."], "values": {"r²SCAN_gap_without_the_coupling_eV": 4.73, "r²SCAN_gap_with_the_coupling_eV": 4.15, "valence_top_at": "near k = (0.49, 0.47, 0.34)", "conduction_bottom_at": "zone-boundary point k = (0, 1, 0)", "valence_spin_splitting_meV": 0, "valence_spin_splitting_coefficient_α_eV_Å": 0, "conduction_spin_splitting_meV": 0, "conduction_spin_splitting_coefficient_α_eV_Å": 0}, "structure": {"cell": {"a": 5.54, "b": 11.818, "c": 5.396}, "sites": [["Li", "4c", 0, 0.0196, 0.25], ["Pb", "4c", 0, 0.3741, 0.25], ["Cl", "4c", 0, 0.7584, 0.25], ["F", "8e", 0.2416, 0, 0]], "relaxed_in": "r²SCAN", "starting_structure": "a calculated one from the Open Quantum Materials Database"}, "ground_state": {"method": "r²SCAN", "program": "dft", "energy_above_hull_meV_per_atom": 63, "magnetic_order": "none"}, "notes_on_the_results": {"notes": ["Without the coupling, neither edge is a threefold level that lies clear of the other bands, so no split-off energy is given."]}, "run_times": {"this_property": ["r²SCAN+SOC single point with band energies (10 atoms, 48 k-points, with a search for the band edges over many further k-points): 20 s on 16 vCPUs (Intel Xeon)."]}}